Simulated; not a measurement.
{"formula": "Na2Mg2AsP", "space_group": "P4mm", "property": "effective masses", "method": {"name": "r²SCAN without spin–orbit coupling or phonons, as the bare bands' conductivity masses, averaged over each edge's carriers at 300 K", "program": "The DFT code and BoltzTraP2 26.3.1", "known_error": "In our tests against HSE06 with spin–orbit coupling, r²SCAN's mean masses were 8% off for the electrons of 12 semiconductors and 13% off for the holes of nine, which were mostly too light."}, "notes": ["A carrier's mass is the harmonic mean over directions.", "The distance to the next band is the least at one k-point, among the states within 0.1 eV of the edge.", "Spin–orbit coupling splits a degenerate valence top, and can make the holes' density-of-states mass lighter.", "The remaining notes are on the crystal's structure and ground state.", "The gap in r²SCAN is typically 20 to 30% too narrow, by our tests."], "values": {"electron_mass_mₑ": 0.23, "electron_masses_by_direction_mₑ": {"in the ab plane": 0.18, "along c": 0.48}, "electron_density_of_states_mass_mₑ": 0.24, "effective_density_of_conduction_states_at_300_K_per_cm3": 2.9e+18, "conduction_bottom_at": "Γ", "distance_to_the_next_conduction_band_eV": 0.33, "hole_mass_mₑ": 0.72, "hole_masses_by_direction_mₑ": {"in the ab plane": 0.52, "along c": 3.1}, "hole_density_of_states_mass_mₑ": 3.5, "effective_density_of_valence_states_at_300_K_per_cm3": 1.7e+20, "valence_top_at": "Γ", "distance_to_the_next_valence_band_eV": 0.0}, "structure": {"cell": {"a": 4.349, "c": 7.002}, "sites": [["Na", "1a", 0, 0, 0], ["Na", "1b", 0.5, 0.5, 0.2619], ["Mg", "2c", 0.5, 0, 0.6379], ["As", "1a", 0, 0, 0.418], ["P", "1b", 0.5, 0.5, 0.8436]], "relaxed_in": "r²SCAN", "starting_structure": "a calculated one from the Open Quantum Materials Database"}, "ground_state": {"method": "r²SCAN", "program": "dft", "energy_above_hull_meV_per_atom": 5, "magnetic_order": "none"}, "notes_on_the_results": {"notes": ["Two bands meet at the valence top, to within 5 meV."]}, "run_times": {"this_property": ["r²SCAN single point with band energies, 5 runs (6 atoms, 64 k-points): from 6 s (bands at 1 k-point) to 17 s (bands at 221 k-points) on 4 vCPUs (AMD EPYC), summing to 62 s.", "r²SCAN single point with band energies, 2 runs (6 atoms, 64 k-points, bands at 320 k-points): 7 to 8 s each on 16 vCPUs (AMD EPYC).", "BoltzTraP2, band interpolation and Boltzmann transport (6 atoms, 5 bands, 738 irreducible k-points): 27 s on 4 vCPUs (AMD EPYC).", "Together these used 9.9 vCPU-minutes."]}}